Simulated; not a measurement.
{"formula": "BaNiGa3", "space_group": "I4mm", "property": "relaxed structure and formation energy", "method": {"name": "r²SCAN", "program": "dft", "known_error": "On alloys and other crystals with few anions or none in our tests, it missed measured formation enthalpies by 0.05 eV per atom and volumes by 1.5% on average. Its competing phases and elements may have used any of our builds. Put on one zero, their energies agreed within 0.13 meV per atom in nine of ten, but about one magnetic run in fifty ended in another state."}, "notes": ["A learned potential took the relaxation's first steps, and DFT finished it. No distortion of lower symmetry was looked for, except any that an order of spins or orbitals brings, so the crystal may be unstable against one.", "The hull is built from a list of measured and predicted phases of these elements, in the same method. Most of those were relaxed by a learned potential and then loosely by DFT, which in a few left the potential's cell as it was.", "In our tests the cohesive energies of 22 transition metals missed by 0.4 eV per atom on average, and a compound carries its elements' errors in proportion.", "The states at the Fermi level are averaged over about 0.1 eV.", "A label such as Ga1 counts that element's sites, in the structure's order.", "The formation energy is relative to bcc Ba, ferromagnetic fcc Ni and α-Ga.", "Our list of phases has no other structure of this formula, so none was compared."], "structure": {"cell": {"a": 4.425, "c": 10.57}, "sites": [["Ba", "2a", 0, 0, 0], ["Ni", "2a", 0, 0, 0.3641], ["Ga", "2a", 0, 0, 0.6036], ["Ga", "4b", 0, 0.5, 0.2576]], "relaxed_in": "r²SCAN", "before_relaxation": {"source": "a calculated one from the Alexandria database", "space_group": "I4mm", "cell": {"a": 4.473, "c": 10.668}, "sites": [["Ba", "2a", 0, 0, 0], ["Ni", "2a", 0, 0, 0.3637], ["Ga", "2a", 0, 0, 0.6012], ["Ga", "4b", 0, 0.5, 0.2578]]}}, "values": {"formation_energy_eV_per_atom": -0.392, "energy_above_hull_meV_per_atom": 119, "cohesive_energy_eV_per_atom": 3.43, "band_gap_eV": 0.0, "states_at_fermi_level_per_eV_per_atom": 0.55, "unenhanced_sommerfeld_coefficient_mJ_per_K2_per_mol_of_atoms": 1.29, "density_g_per_cm3": 6.5, "volume_Å3_per_atom": 20.69, "magnetic_order": "none", "dimensions_of_bonding": 3, "is_polar": true, "nearest_neighbours_Å": {"Ni–Ga": 2.48, "Ba–Ga": 3.31}, "neighbours": {"Ba": "12 Ga (4 at 3.31, 4 at 3.38 and 4 at 3.51 Å) and 4 Ni at 3.44 Å", "Ni": "5 Ga (4 at 2.48 and 1 at 2.53 Å) and 4 Ba at 3.44 Å", "Ga1": "1 Ni at 2.53 Å, 4 Ga at 2.75 Å and 4 Ba at 3.31 Å", "Ga2": "2 Ni at 2.48 Å (126° apart), 6 Ga (2 at 2.75 and 4 at 3.13 Å) and 4 Ba (2 at 3.38 and 2 at 3.51 Å)"}, "lowest_mixture_of_other_formulas": [{"formula": "BaGa2", "space_group": "P6/mmm", "share_of_atoms": 0.45, "formation_energy_eV_per_atom": -0.577, "structure_is_from": "the Materials Project"}, {"formula": "BaNi2Ga3", "space_group": "Cmcm", "share_of_atoms": 0.3, "formation_energy_eV_per_atom": -0.483, "structure_is_by_analogy": true}, {"formula": "Ni2Ga3", "space_group": "P-3m1", "share_of_atoms": 0.25, "formation_energy_eV_per_atom": -0.426, "structure_is_from": "the Materials Project"}], "energy_above_that_mixture_meV_per_atom": 119}, "notes_on_the_results": {"notes": ["No lower state came from starting with parallel or opposed spins."]}, "run_times": {"relaxation_and_ground_state": ["The learned potential PET-OMat, first guess at the structure, which DFT may not use (5 atoms): 7 s on 4 vCPUs (AMD EPYC).", "r²SCAN single point, 11 runs: from 11 s (5 atoms, 75 k-points, spin-polarised) to 49 s (10 atoms, 216 k-points, spin-polarised, light settings) on 4 vCPUs (Intel Xeon), summing to 3.9 min.", "r²SCAN single point (10 atoms, 256 k-points, spin-polarised, light settings): 17 s on 16 vCPUs (Intel Xeon).", "r²SCAN relaxation (5 atoms, 400 k-points, 5 steps): 32 s on 4 vCPUs (Intel Xeon).", "r²SCAN single point with band energies (5 atoms, 512 k-points, bands at 199 k-points): 44 s on 4 vCPUs (Intel Xeon).", "Together these used 26 vCPU-minutes."]}}